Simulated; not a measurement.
{"material": "amorphous B₆₆Zr₁₆Al₁₃Si₅ oxynitride with 38% N", "family": "silicate glasses and oxynitrides", "design": {"base": "B", "second": "Si", "second_percent": 5, "third": "Zr", "third_percent": 16, "fourth": "Al", "fourth_percent": 13, "nitrogen": 38}, "nominal_atomic_percent": {"Al": 5.53, "B": 28.1, "N": 21.82, "O": 35.6, "Si": 2.13, "Zr": 6.81}, "method": "The learned potential PET-MAD-S 1.6 cooled 6 melts of about 101 atoms (starting temperature 2900 to 3600 K) at 81 to 98 K/ps, with its pressure corrected to DFT's, to 45% of their starting temperature, and then to 300 K in a few ps. r²SCAN+rVV10 then relaxed each glass's atoms and volume at 0 K. Springs kept the hot anions from pairing. So fast a quench leaves more disorder than a real glass has, and the composition may really crystallise or unmix. VASP then calculated the cells in r²SCAN+rVV10 at one k-point, without spin. A cell counts as relaxed if no force is over 0.15 eV/Å. A learned potential proposes how the ions follow a strain or a field, and directions in which it slides are pinned. That can leave one cell's modulus a fifth too high. The moduli are Voigt's averages, an upper bound. Neighbours are counted within 1.32 times the cation's usual distance to its three nearest anions, and their means are over the cations. The mean bond length averages each kind of bond's median. The formation energy is from the elements' crystals and molecules, whose runs had their own cutoff and k-meshes, with no correction. The electrons' responses are plain r²SCAN's. The spectrum is of independent electrons on a finer mesh, with the empty bands raised by HSE06's shift. Tauc's line is fitted where α is 30,000 to 200,000 per cm, and no gap is given where it ends well below the cells' lowest transitions. The index is at 633 nm, from ε∞ in a finite field, with that spectrum's dispersion.", "check_against_measurements": {"summary": "Against measurements on dense films and bulk glasses of oxides and oxynitrides, this method's mean error, and its root-mean-square error in a change, were: density 1% low and 5% (45 cases); Young's modulus 18% low and 21% (29 cases); index 1% high and 3% (34 cases); dielectric constant κ 3% low and 37% (76 cases); Tauc gap 13% low and 23% (31 cases, and 1 with no value). Over amorphous materials of all sorts, they were 1% high and 2% for 50 bond lengths, and 1% high and 13% for 53 coordination numbers. No formation energy or thermal conductivity was compared.", "properties": {"density": {"bar": "met", "least_change_taken_as_resolved": "12%"}, "Young's modulus": {"bar": "missed, with an error in a change of 21% (23% among films), against a bar of 11% and 64% for predicting no change", "least_change_taken_as_resolved": "26%"}, "refractive index": {"bar": "missed, with an error in a change of 4.1% among films, against a bar of 3.5% and 19% for predicting no change", "least_change_taken_as_resolved": "7%"}, "dielectric constant κ": {"bar": "missed, with an error in a change of 37% (45% among films), against a bar of 15% and 90% for predicting no change", "least_change_taken_as_resolved": "57%"}, "Tauc gap": {"bar": "missed, with an error in a change of 23%, against a bar of 9% and 39% for predicting no change", "least_change_taken_as_resolved": "26%"}, "mean bond length": {"bar": "missed, with an error in a change of 2.7% among films, against a bar of 2% and 22% for predicting no change", "least_change_taken_as_resolved": "4%"}, "mean coordination number": {"bar": "missed, with an error in a change of 13% (15% among films), against a bar of 10% and 69% for predicting no change", "least_change_taken_as_resolved": "17%"}}}, "density_g_per_cm3": {"mean": 2.896, "standard_error": 0.056, "cells": 6}, "youngs_modulus_gpa": {"mean": 91.204, "standard_error": 8.176, "cells": 5}, "refractive_index": {"mean": 1.833, "standard_error": 0.006, "cells": 4}, "static_dielectric_constant": {"mean": 7.645, "standard_error": 0.345, "cells": 4}, "tauc_gap_ev": {"mean": 4.069, "standard_error": 0.036, "cells": 4}, "mean_coordination": {"mean": 3.655, "standard_error": 0.029, "cells": 6}, "mean_bond_length_angstrom": {"mean": 1.682, "standard_error": 0.009, "cells": 6}, "formation_energy_ev_per_atom": {"mean": -2.119, "standard_error": 0.011, "cells": 6}, "reuss_lower_bound_on_youngs_modulus_gpa": 77.742, "neighbours": {"Al": {"N": {"number": 1.618, "median_distance_angstrom": 1.861}, "O": {"number": 2.647, "median_distance_angstrom": 1.795}}, "B": {"N": {"number": 1.582, "median_distance_angstrom": 1.445}, "O": {"number": 1.388, "median_distance_angstrom": 1.385}}, "N": {"Al": {"number": 0.417, "median_distance_angstrom": 1.861}, "B": {"number": 2.038, "median_distance_angstrom": 1.445}, "Si": {"number": 0.144, "median_distance_angstrom": 1.708}, "Zr": {"number": 0.53, "median_distance_angstrom": 2.155}}, "O": {"Al": {"number": 0.417, "median_distance_angstrom": 1.795}, "B": {"number": 1.093, "median_distance_angstrom": 1.385}, "Si": {"number": 0.153, "median_distance_angstrom": 1.636}, "Zr": {"number": 0.792, "median_distance_angstrom": 2.158}}, "Si": {"N": {"number": 1.462, "median_distance_angstrom": 1.708}, "O": {"number": 2.538, "median_distance_angstrom": 1.636}}, "Zr": {"N": {"number": 1.707, "median_distance_angstrom": 2.155}, "O": {"number": 4.171, "median_distance_angstrom": 2.158}}}, "spectrum": {"note": "Near and below the gap it includes the defect states that so fast a quench leaves.", "photon_energy_ev": [3.1, 3.6, 4.1, 4.6, 5.1, 5.6, 6.1, 6.6, 7.1], "epsilon_2": [0.0, 0.0, 0.029, 0.107, 0.607, 1.02, 1.523, 1.877, 2.315]}, "notes_on_the_results": {"remarks": ["Cell 2 gave no elastic constants. They came out unstable, which this method's noise can cause.", "HSE06's highest filled and lowest empty levels at Γ, which may be a defect's, lie 4.09, 4.01, 4.10, 4.17 eV apart in the cells. It puts the six levels on each side of the gap 0.99 eV further apart, on average, than r²SCAN does.", "Tauc's line is fitted to the cells' mean r²SCAN spectrum of independent electrons, raised by that much, where α is 30,000 to 200,000 cm⁻¹. α first reaches 10,000 cm⁻¹ at 4.60 eV and 100,000 cm⁻¹ at 5.40 eV.", "The cells' own indices are 1.850, 1.826, 1.821, 1.836, and those cells' mean density is 2.880 g/cm³."]}, "run_times": ["melt and quench on the learned potential PET-MAD-S 1.6 (with VASP's single points, to correct its pressure), 6 runs (101 atoms): 4,401 to 6,890 s each on 4 vCPUs (AMD EPYC, Intel Xeon).", "r²SCAN+rVV10 relaxation in VASP, 6 runs (101 atoms): 254 to 1,056 s each on 16 vCPUs (AMD EPYC).", "r²SCAN response to a field in VASP, 4 runs (101 atoms): 826 to 1,568 s each on 16 vCPUs (AMD EPYC, Intel Xeon).", "r²SCAN+rVV10 force constants in VASP, 4 runs (101 atoms): 388 to 1,370 s each on 16 vCPUs (AMD EPYC, Intel Xeon).", "r²SCAN+rVV10 elastic constants in VASP, 5 runs (101 atoms): 566 to 1,083 s each on 16 vCPUs (AMD EPYC, Intel Xeon).", "HSE06 levels in VASP, 4 runs (101 atoms): 101 to 141 s each on 16 vCPUs (AMD EPYC, Intel Xeon).", "r²SCAN optical spectrum in VASP, 4 runs (101 atoms): 373 to 588 s each on 16 vCPUs (AMD EPYC).", "r²SCAN+rVV10 elastic constants in VASP, with no result: 858 s on 16 vCPUs (AMD EPYC)."]}